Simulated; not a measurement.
{"formula": "ScNi5B2", "space_group": "Immm", "property": "orbital make-up of the electronic states", "method": {"name": "r²SCAN, with Löwdin's projections of the states", "program": "our DFT code", "known_error": "In our tests on 61 crystals, our DFT code and VASP agreed within 0.05 eV on a centre and 1 point on a share nine times in ten, but another choice of orbitals often changes a share by 10 to 60% of itself, and typically moves a centre by 0.1 eV, or by 0.3 for an early metal's d and 0.7 for a metal's p."}, "notes": ["Our DFT code projects the states on free atoms' orbitals, made orthogonal by Löwdin's method, and our own script averages over energy, so counts and shares are approximate.", "A shell's centre is the mean energy of the middle 80% of its filled states, over all its element's atoms, and its marks are the means around their 10% and 90% points. Its count includes its share of the bonds, so a formally empty shell has one too.", "Energies are from the Fermi level, and states are counted down to −12 eV, or −17 for Sc 3d and B 2p. A shell may have gaps between its marks, so its centre is a mean and needn't be a level. Weight in a distant band can pull a mark far out, and the centre too.", "Densities of states are of both spins, and are converged to about 5%, except beside narrow peaks and in dips. Those at the Fermi level are averaged over about 0.1 eV, so beside a steep edge they take in its tail.", "The rest of the states lies in shells that aren't named, such as most elements' outer s, or in no orbital, as between the atoms. Most metals' empty p shells aren't projected on, so their neighbours' counts and shares take in part of that weight.", "The d shell of Sc is wide enough to take in part of the neighbours' states, so its weight in the filled states and at the Fermi level can be too high."], "values": {"filled_shells": {"Sc 3d": {"electrons_per_atom": 1.8, "centre_eV": -2.6, "lower_mark_eV": -6.3, "upper_mark_eV": -0.4}, "Ni 3d": {"electrons_per_atom": 8.8, "centre_eV": -2.32, "lower_mark_eV": -4.4, "upper_mark_eV": -0.8}, "B 2p": {"electrons_per_atom": 2.8, "centre_eV": -4.31, "lower_mark_eV": -6.3, "upper_mark_eV": -1.5}}, "states_at_the_fermi_level_per_eV_per_atom": 0.57, "mean_states_per_eV_per_atom_in_ranges_from_the_fermi_level": {"−1.5 to 0 eV": 1.27, "−0.3 to 0 eV": 0.61, "0 to 0.3 eV": 0.43, "0 to 1.5 eV": 0.5}, "shares_at_the_fermi_level_percent": {"Ni 3d": 62, "Sc 3d": 15, "B 2p": 13, "the rest": 10}, "states_at_the_fermi_level_per_eV_per_atom_of_its_element": {"Sc 3d": 0.66, "Ni 3d": 0.56, "B 2p": 0.3}}, "structure": {"cell": {"a": 3.372, "b": 6.043, "c": 8.175}, "sites": [["Sc", "2a", 0, 0, 0], ["Ni", "2d", 0.5, 0, 0.5], ["Ni", "8l", 0, 0.1946, 0.3446], ["B", "4j", 0.5, 0, 0.2558]], "relaxed_in": "r²SCAN", "starting_structure": "a calculated one from the Alexandria database"}, "ground_state": {"method": "r²SCAN", "program": "our DFT code", "energy_above_hull_meV_per_atom": 33, "magnetic_order": "none"}, "notes_on_the_results": {"notes": ["Within 1.5 eV of the Fermi level the density of states, per eV and atom and averaged over about 0.1 eV, is highest (2.16) at the lower end of that range. Within 1.5 eV of the Fermi level it is lowest (0.36) at +0.35 eV."]}, "run_times": {"this_property": ["Our DFT code, r²SCAN single point with density of states (8 atoms, 12×12×12 k-mesh, 22×22×22 k-mesh for the density of states): 46 s on 16 vCPUs (AMD EPYC)."]}}